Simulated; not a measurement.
{"formula": "CsZn4Sb3O12", "space_group": "R3", "property": "electric field gradients and quadrupole couplings", "method": {"name": "r²SCAN", "program": "dft", "known_error": "In our tests on 74 crystals, 83 quadrupole couplings of various elements lay typically 10% from the measured ones, and within 25% four times in five, though small ones can be far off."}, "notes": ["The gradients are for atoms at rest. Vzz is the tensor's principal value of largest size. A coupling is the size of eQVzz/h, for the isotope's tabulated quadrupole moment Q (Stone, IAEA, INDC(NDS)-0833, 2021). A site's number counts its element's sites in the structure's order.", "Spin–orbit coupling is left out, which can move the gradients at and beside Sb. In our tests it moved some heavy elements' by next to nothing, and Bi's in Bi₂Se₃ by over half.", "The remaining notes are on the crystal's structure and ground state.", "The gap of an oxide of Zn, Cd, In or tetravalent Sn in r²SCAN is often half the real one."], "caution": "Some of these results are doubtful; see the notes after them.", "structure": {"cell": {"a": 11.005, "c": 7.337}, "sites": [["Cs", "3a", 0, 0, 0.0003], ["Zn", "3a", 0, 0, 0.4889], ["Zn", "9b", 0.1147, 0.3638, 0.8996], ["Sb", "9b", 0.0189, 0.5737, 0.1427], ["O", "9b", 0.0145, 0.6076, 0.6427], ["O", "9b", 0.0546, 0.181, 0.3448], ["O", "9b", 0.1185, 0.3774, 0.6319], ["O", "9b", 0.1792, 0.6977, 0.3105]], "relaxed_in": "r²SCAN", "starting_structure": "a guess, made by putting other elements into another crystal's structure, and relaxing or resizing it with learned potentials"}, "values": {"sites": {"Cs": {"Vzz_1e21_V_per_m2": 4.61, "asymmetry": 0.0, "isotope": "133Cs", "quadrupole_coupling_size_MHz": 0.383, "highest_NQR_line_MHz": 0.082}, "Zn1": {"Vzz_1e21_V_per_m2": 2.79, "asymmetry": 0.0, "isotope": "67Zn", "quadrupole_coupling_size_MHz": 8.24, "highest_NQR_line_MHz": 2.47}, "Zn2": {"Vzz_1e21_V_per_m2": 1.83, "asymmetry": 0.47, "isotope": "67Zn", "quadrupole_coupling_size_MHz": 5.41, "highest_NQR_line_MHz": 1.56}, "Sb": {"Vzz_1e21_V_per_m2": -4.9, "asymmetry": 0.83, "Vzz_axis": "towards a neighbouring O", "isotope": "121Sb", "quadrupole_coupling_size_MHz": 64.4, "highest_NQR_line_MHz": 17.5}, "O1": {"Vzz_1e21_V_per_m2": -10.6, "asymmetry": 0.29, "isotope": "17O", "quadrupole_coupling_size_MHz": 6.54, "highest_NQR_line_MHz": 1.93}, "O2": {"Vzz_1e21_V_per_m2": -9.51, "asymmetry": 0.92, "isotope": "17O", "quadrupole_coupling_size_MHz": 5.89, "highest_NQR_line_MHz": 1.58}, "O3": {"Vzz_1e21_V_per_m2": 10.1, "asymmetry": 0.99, "isotope": "17O", "quadrupole_coupling_size_MHz": 6.25, "highest_NQR_line_MHz": 1.66}, "O4": {"Vzz_1e21_V_per_m2": -9.89, "asymmetry": 0.76, "isotope": "17O", "quadrupole_coupling_size_MHz": 6.12, "highest_NQR_line_MHz": 1.69}}}, "ground_state": {"method": "r²SCAN", "program": "dft", "energy_above_hull_meV_per_atom": 1, "magnetic_order": "none"}, "notes_on_the_results": {"notes": ["By Löwdin's projections, Sb's p orbital along the axis of Vzz holds 0.60 electrons, and the two across it 0.59 each on average. These counts move charge from anions to cations, so they compare only between sites with like neighbours, and to about 0.03 electron. In our tests an imbalance of under 0.2 electron followed the gradient poorly.", "Where the asymmetry is near 1, Vzz's sign and axis say little."]}, "run_times": {"this_property": ["r²SCAN single point with electric field gradients (20 atoms, 162 k-points): 15 s on 16 vCPUs (Intel Xeon).", "r²SCAN single point (20 atoms, 162 k-points): 17 s on 16 vCPUs (Intel Xeon).", "Together these used 8.5 vCPU-minutes."]}}